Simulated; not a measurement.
{"formula": "Ca3HfSi2O9", "space_group": "P2_1/c", "property": "orbital make-up of the electronic states", "method": {"name": "r²SCAN, with Löwdin's projections of the states", "program": "our DFT code", "known_error": "In our tests on 61 crystals, our DFT code and VASP agreed within 0.05 eV on a centre and 1 point on a share nine times in ten, but another choice of orbitals often changes a share by 10 to 60% of itself, and typically moves a centre by 0.1 eV, or by 0.3 for an early metal's d and 0.7 for a metal's p."}, "notes": ["Our DFT code projects the states on free atoms' orbitals, made orthogonal by Löwdin's method, and our own script averages over energy, so counts and shares are approximate.", "A shell's centre is the mean energy of the middle 80% of its filled states, over all its element's atoms, and its marks are the means around their 10% and 90% points. Its count includes its share of the bonds, so a formally empty shell has one too.", "What a shell has below the lowest energy that is counted, as in the 2s bands of N, O and F, is left out, so its count can be short.", "Energies are from the valence-band top, and states are counted down to −12 eV. A shell may have gaps between its marks, so its centre is a mean and needn't be a level. Weight in a distant band can pull a mark far out, and the centre too.", "The shares of the highest filled and the lowest empty state are means over any states that are degenerate with them. Those within 0.3 eV can differ, since a flatter band nearby can outweigh that state.", "The empty d shell of Ca is projected on for the shares, and not for the counts.", "The d shell of Ca is wide enough to take in part of the neighbours' states, so its weight in the filled states can be too high.", "These states are calculated without spin–orbit coupling, which would split Hf 5d.", "The remaining notes are on the crystal's structure and ground state.", "The gap in r²SCAN is typically 20 to 30% too narrow, by our tests."], "caution": "Some of these results are doubtful; see the notes after them.", "values": {"filled_shells": {"Hf 5d": {"electrons_per_atom": 1.7, "centre_eV": -2.75, "lower_mark_eV": -4.6, "upper_mark_eV": -1.2}, "Si 3p": {"electrons_per_atom": 0.9, "centre_eV": -3.83, "lower_mark_eV": -6.0, "upper_mark_eV": -1.8}, "O 2p": {"electrons_per_atom": 5.2, "centre_eV": -2.04, "lower_mark_eV": -4.7, "upper_mark_eV": -0.4}}, "shares_within_0.3_eV_of_the_valence_band_top_percent": {"O 2p": 95, "Ca 3d": 2, "Hf 5d": 1, "the rest": 2}, "shares_within_0.3_eV_of_the_conduction_band_bottom_percent": {"Hf 5d": 35, "O 2p": 9, "Ca 3d": 6, "Si 3p": 1, "the rest": 49}, "shares_of_the_highest_filled_state_percent": {"O 2p": 96, "Ca 3d": 2, "the rest": 1}, "shares_of_the_lowest_empty_state_percent": {"Hf 5d": 18, "O 2p": 6, "Ca 3d": 5, "Si 3p": 1, "the rest": 71}}, "structure": {"cell": {"a": 7.362, "b": 10.143, "c": 10.417, "beta": 91.27}, "sites": [["Ca", "4e", 0.1184, 0.1695, 0.0868], ["Ca", "4e", 0.3641, 0.0789, 0.3885], ["Ca", "4e", 0.3728, 0.6954, 0.4007], ["Hf", "4e", 0.1216, 0.562, 0.1156], ["Si", "4e", 0.1681, 0.6233, 0.6828], ["Si", "4e", 0.4011, 0.1366, 0.8077], ["O", "4e", 0.0853, 0.0035, 0.2549], ["O", "4e", 0.0929, 0.112, 0.5113], ["O", "4e", 0.1054, 0.7346, 0.2393], ["O", "4e", 0.1441, 0.6131, 0.5302], ["O", "4e", 0.3034, 0.0016, 0.7619], ["O", "4e", 0.3402, 0.6088, 0.0161], ["O", "4e", 0.3558, 0.2328, 0.2235], ["O", "4e", 0.3794, 0.1691, 0.9574], ["O", "4e", 0.384, 0.607, 0.728]], "relaxed_in": "r²SCAN", "starting_structure": "a calculated one from the Materials Project"}, "ground_state": {"method": "r²SCAN", "program": "our DFT code", "energy_above_hull_meV_per_atom": 0, "magnetic_order": "none"}, "notes_on_the_results": {"notes": ["The rest of the states lies in shells that aren't named, such as most elements' outer s, or in no orbital, as between the atoms. At the conduction-band bottom it is so large that the named shells are a poor description. Most metals' empty p shells aren't projected on, so their neighbours' counts and shares take in part of that weight."]}, "run_times": {"this_property": ["Our DFT code, r²SCAN single point with density of states, 2 runs (60 atoms, 36 k-points, 288-point k-mesh for the density of states): 5.0 to 5.5 min each on 16 vCPUs (AMD EPYC).", "Of these, the runs added for the analysis of the shells (methods run: r²SCAN) used 88 vCPU-minutes.", "Of these, the runs added for the analysis of the band edges (methods run: r²SCAN) used 79 vCPU-minutes.", "A calculation may also rest on runs that weren't added for it."]}}